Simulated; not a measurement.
{"formula": "CuAuAl2Se4", "space_group": "I-42m", "property": "phonon spectrum", "method": {"name": "harmonic phonons by finite displacements in r²SCAN", "program": "The DFT code for the forces and phonopy 4.13 for the interpolation, with our own scripts for the force constants and sums", "known_error": "In our tests of r²SCAN on insulators without moments, the highest optical frequency at Γ, without any longitudinal shift, was typically 1.3% from the measured one (91 crystals) and the entropy at 298 K 1.2% (62), with nine in ten within about 6 and 4%, but one soft polar mode was 30% too low."}, "notes": ["The force constants are from frozen waves at 4 distinct wavevectors, on a superlattice that is at least 11 Å across.", "The LO–TO splitting is from Born charges and ε∞ found by perturbation theory with r²SCAN.", "The optical frequencies at Γ are without the shift of the longitudinal modes.", "The sums over the modes are given whether or not the crystal survives to each temperature, and leave out anharmonicity and thermal expansion.", "An instability between the calculated wavevectors could be missed, as could a weak one to a uniform strain.", "The Debye temperature is that of a Debye spectrum with the same mean frequency, and can lie far from the usual one, which rests on the sound waves.", "The dispersion's lines are in the reciprocal axes of the conventional cell, and run from Γ up to the wave that doubles the primitive cell. A point with * is interpolated, which is least sure for the lowest branches, and can make a real mode imaginary. At ζ = 0 the longitudinal modes have their shift for that direction.", "Wavevectors q are in the reciprocal axes of the conventional cell.", "The values leave out spin–orbit coupling.", "The remaining notes are on the crystal's structure and ground state.", "r²SCAN puts Cu's and Ag's filled d levels too high, so such a compound's gap is typically 0.6 to 1.1 eV too narrow, and can close."], "values": {"has_imaginary_modes": false, "highest_frequency_cm-1": 400, "optical_frequencies_at_gamma_cm-1": [22, 22, 28, 83, 83, 115, 134, 152, 152, 175, 178, 178, 196, 196, 211, 309, 318, 318, 339, 339, 377], "highest_longitudinal_frequency_at_gamma_cm-1": 400, "frequencies_at_zone_boundary_cm-1": {"q = (0, 0, 1)": [10, 18, 18, 65, 65, 72, 72, 98, 103, 118, 147, 147, 175, 179, 179, 193, 203, 206, 306, 315, 315, 349, 349, 400], "q = (1/2, 0, 1/2)": [11, 24, 27, 59, 70, 74, 100, 106, 130, 134, 144, 144, 166, 176, 182, 191, 194, 201, 318, 318, 335, 339, 354, 355], "q = (1/2, 1/2, 0)": [12, 19, 27, 57, 63, 71, 72, 73, 121, 136, 145, 157, 160, 167, 193, 194, 206, 207, 318, 320, 345, 347, 350, 359]}, "dispersion_cm-1": {"(ζ, 0, 0)": {"ζ = 0": [0, 0, 0, 22, 23, 28, 83, 83, 115, 134, 152, 155, 175, 178, 180, 195, 196, 211, 309, 318, 339, 339, 355, 377], "ζ = 1/4*": [10, 20, 24, 42, 58, 65, 82, 89, 109, 134, 150, 155, 174, 176, 179, 194, 196, 207, 311, 318, 340, 343, 354, 364], "ζ = 1/2*": [8, 26, 27, 64, 64, 73, 102, 106, 129, 136, 141, 144, 168, 173, 183, 191, 193, 201, 315, 321, 338, 344, 351, 352], "ζ = 3/4*": [10, 22, 23, 64, 69, 75, 85, 104, 113, 125, 149, 152, 172, 173, 183, 191, 195, 205, 307, 320, 326, 344, 349, 380], "ζ = 1": [10, 18, 18, 65, 65, 72, 72, 98, 103, 118, 147, 147, 175, 179, 179, 193, 203, 206, 306, 315, 315, 349, 349, 400]}, "(ζ, ζ, 0)": {"ζ = 0": [0, 0, 0, 22, 23, 28, 83, 83, 115, 134, 152, 155, 175, 178, 180, 195, 196, 211, 309, 318, 339, 339, 355, 377], "ζ = 1/8*": [14, 18, 19, 32, 36, 57, 82, 86, 111, 134, 150, 156, 174, 174, 182, 195, 196, 209, 310, 318, 339, 342, 353, 372], "ζ = 1/4*": [18, 20, 24, 49, 58, 75, 77, 102, 112, 133, 137, 156, 169, 171, 187, 194, 199, 206, 316, 318, 338, 347, 350, 361], "ζ = 3/8*": [17, 19, 25, 57, 70, 71, 74, 80, 124, 133, 140, 154, 165, 167, 191, 194, 204, 206, 318, 322, 341, 346, 350, 357], "ζ = 1/2": [12, 19, 27, 57, 63, 71, 72, 73, 121, 136, 145, 157, 160, 167, 193, 194, 206, 207, 318, 320, 345, 347, 350, 359]}, "(0, 0, ζ)": {"ζ = 0": [0, 0, 0, 22, 22, 30, 83, 83, 115, 139, 152, 152, 175, 178, 178, 195, 196, 211, 309, 318, 318, 339, 339, 400], "ζ = 1/4*": [8, 8, 22, 31, 31, 36, 82, 82, 113, 137, 152, 152, 177, 178, 178, 193, 197, 211, 308, 317, 317, 341, 341, 400], "ζ = 1/2*": [13, 13, 20, 46, 46, 62, 79, 79, 109, 132, 150, 150, 178, 178, 180, 189, 199, 210, 307, 316, 316, 344, 344, 400], "ζ = 3/4*": [14, 17, 17, 59, 59, 75, 75, 86, 104, 125, 148, 148, 178, 178, 178, 191, 202, 208, 306, 315, 315, 347, 347, 400], "ζ = 1": [10, 18, 18, 65, 65, 72, 72, 98, 103, 118, 147, 147, 175, 179, 179, 193, 203, 206, 306, 315, 315, 349, 349, 400]}}, "density_of_states": {"bin_width_cm-1": 20, "percent_of_modes": [6, 7, 3, 11, 4, 4, 7, 8, 9, 12, 5, 0, 0, 0, 0, 7, 5, 11, 2, 1]}, "mean_frequency_cm-1": 172, "mean_frequency_by_element_cm-1": {"Cu": 116, "Au": 39, "Al": 295, "Se": 158}, "debye_temperature_of_the_mean_frequency_K": 330, "widest_gap_cm-1": 95, "branch_groups": [{"branches": 18, "range_cm-1": [0, 211], "kinetic_energy_percent": {"Se": 60, "Au": 17, "Cu": 17}}, {"branches": 6, "range_cm-1": [306, 400], "kinetic_energy_percent": {"Al": 81, "Se": 19}}], "zero_point_energy_meV_per_atom": 32.0, "vibrational_free_energy_meV_per_atom": {"50 K": 30, "100 K": 24, "200 K": 0, "298 K": -35, "600 K": -183, "1000 K": -439}, "vibrational_entropy_J_per_K_mol_atoms": {"50 K": 8.0, "100 K": 16.4, "200 K": 29.3, "298 K": 38.2, "600 K": 54.9, "1000 K": 67.5}, "isochoric_heat_capacity_J_per_K_mol_atoms": {"50 K": 8.9, "100 K": 15.5, "200 K": 21.3, "298 K": 23.1, "600 K": 24.5, "1000 K": 24.8}, "isochoric_specific_heat_at_298_K_J_per_g_K": 0.293, "mean_on_site_force_constant_N_per_m": {"Cu": 63, "Au": 40, "Al": 153, "Se": 142}, "rms_displacement_along_one_axis_at_298_K_Å": {"Cu": 0.179, "Au": 0.309, "Al": 0.112, "Se": 0.136}, "rms_displacement_along_one_axis_at_0_K_Å": {"Cu": 0.057, "Au": 0.063, "Al": 0.054, "Se": 0.045}, "rms_displacement_by_axis_at_298_K_Å": {"Cu": {"c": 0.157, "perpendicular to c": 0.189}, "Au": {"c": 0.372, "perpendicular to c": 0.272}, "Al": {"c": 0.114, "perpendicular to c": 0.11}, "Se": {"c": 0.114, "perpendicular to c": 0.145}}}, "structure": {"cell": {"a": 5.612, "c": 11.615}, "sites": [["Cu", "2a", 0, 0, 0], ["Au", "2b", 0, 0, 0.5], ["Al", "4d", 0, 0.5, 0.25], ["Se", "8i", 0.2354, 0.2354, 0.1308]], "relaxed_in": "r²SCAN", "starting_structure": "a calculated one from the Alexandria database"}, "ground_state": {"method": "r²SCAN", "program": "dft", "energy_above_hull_meV_per_atom": 83, "magnetic_order": "none"}, "notes_on_the_results": {"notes": ["The zone's boundary is listed only where a wave doubles the cell. The softest mode there has 76% of its kinetic energy on Au and 16% on Se, and moves the atoms mostly along c. Au moves furthest."]}, "run_times": {"this_property": ["r²SCAN single point (8 atoms, 288 k-points): 28 s on 4 vCPUs (Intel Xeon).", "r²SCAN single point, 34 runs: from 8 s (8 atoms, 288 k-points) to 49 s (16 atoms, 144 k-points) on 16 vCPUs, summing to 17 min.", "r²SCAN DFPT permittivity and Born charges with their ground state (8 atoms, 200 k-points, further k-points of its own for the field's response): 75 s on 16 vCPUs (Intel Xeon).", "phonopy, phonon spectrum and thermal properties from given force constants (8 atoms): 1 s on 4 vCPUs (AMD EPYC).", "phonopy, phonon density of states from given force constants (8 atoms): 1 s on 4 vCPUs (AMD EPYC).", "phonopy, phonon dispersion from given force constants (8 atoms): 1 s on 4 vCPUs (AMD EPYC).", "Together these used 4.8 vCPU-hours."]}}